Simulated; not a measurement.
{"formula": "GdCo9Si2", "space_group": "I4_1/amd", "property": "Bader charges", "method": {"name": "r²SCAN, with Bader's analysis of the density", "program": "our DFT code", "known_error": "In our tests on over 100 crystals, our DFT code's and VASP's mean charges of an element differed by 0.01 e in the median, and by about 0.3 e at most, in perchlorates, where our DFT code's match a calculation with all the electrons."}, "notes": ["Sites are numbered by element in the order of the structure's list, and are given only where an element's atoms differ by 0.05 e or more.", "A Bader charge is not an oxidation state: in a salt it's usually smaller, and in an alloy it also counts how the atoms share the space.", "Our own script averages the atoms' charges, and gives any maximum of the density on a bond between two like atoms of a non-metal or metalloid to those atoms.", "Electrons between the atoms, as in an electride, count as an atom's unless the density has a maximum there.", "The remaining notes are on the crystal's structure and ground state.", "r²SCAN puts the magnetic metals Cr, Fe and Co too low in energy beside many of their compounds, so one that has been made can seem unstable, most of all where that element is among its competing phases.", "r²SCAN can give a metal moments that are too large, or that the real one lacks, and can choose the wrong order."], "values": {"mean_charges_e": {"Gd": 1.6, "Co": -0.21, "Si": 0.15}, "charges_of_unlike_sites_e": {"Co1": -0.01, "Co2": -0.24}, "mean_basin_volumes_Å3": {"Gd": 15.9, "Co": 12.0, "Si": 11.5}}, "structure": {"origin_choice": 2, "cell": {"a": 9.539, "c": 6.472}, "sites": [["Gd", "4a", 0, 0.75, 0.125], ["Co", "4b", 0, 0.25, 0.375], ["Co", "32i", 0.1221, 0.0415, 0.1914], ["Si", "8d", 0, 0, 0.5]], "relaxed_in": "r²SCAN", "starting_structure": "a calculated one from the Open Quantum Materials Database"}, "ground_state": {"method": "r²SCAN", "program": "our DFT code", "energy_above_hull_meV_per_atom": 91, "magnetic_order": "ferrimagnetic"}, "run_times": {"this_property": ["Our DFT code, r²SCAN single point with Bader charges (24 atoms, 320 k-points, spin-polarised): 1.8 min on 16 vCPUs (AMD EPYC)."]}}